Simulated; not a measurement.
{"formula": "CsCdAuS2", "space_group": "Cmme", "property": "surface energy and band edges", "of": {"face": "(0 1 0)", "termination": "half a plane of Cs, with S at 1.95 Å beneath it as cut"}, "method": {"name": "r²SCAN+rVV10 on a slab, with HSE06 for the band edges that are marked so", "program": "dft", "known_error": "In our tests on ten faces, ionisation energies were on average 0.4 eV off in HSE06 and 0.8 in r²SCAN, and up to 1.1 and 1.7 too low (MgO), and seven faces' affinities 0.3 and 0.4 eV off on average, and up to 0.9 and 1.2; the surface energy is untested."}, "notes": ["The cut leaves half of one plane on each side, and a face that ends in a whole plane can have very different values.", "The cut breaks 20.2 Cs–S (3.52 to 3.82 Å) bonds per nm², for the two new faces together.", "The slab is bare and stoichiometric. A learned potential (PET-OMat) chose its cut and starting positions, from which r²SCAN+rVV10 relaxed it, with its middle held. A reconstruction may have been missed.", "The remaining notes are on the crystal's structure and ground state.", "The gap in r²SCAN+rVV10 is typically 20 to 30% too narrow, by our tests.", "With spin–orbit coupling a gap in r²SCAN+rVV10 is usually too narrow, so it needn't be nearer the real one than the gap without."], "values": {"surface_energy_J_per_m2": 0.36, "ionisation_energy_eV": 2.78, "electron_affinity_eV": 0.25, "ionisation_energy_hse06_eV": 3.13, "electron_affinity_hse06_eV": 0.06, "tensile_surface_stress_averaged_over_directions_N_per_m": -0.1, "outer_atoms_move_out_from_slab_middle_A": {"Cs": -0.43}}, "structure": {"cell": {"a": 6.532, "b": 13.949, "c": 6.056}, "sites": [["Cs", "4g", 0, 0.25, 0.2713], ["Cd", "4a", 0.25, 0, 0], ["Au", "4d", 0, 0, 0.5], ["S", "8m", 0, 0.1103, 0.7869]], "relaxed_in": "r²SCAN+rVV10", "starting_structure": "a measured one from the Crystallography Open Database", "slab": {"atoms": 30, "thickness_A": 20.9, "surface_cell": {"a": 6.06, "b": 6.53, "gamma": 90.0}}}, "ground_state": {"method": "r²SCAN+rVV10", "program": "dft", "energy_above_hull_meV_per_atom": 0, "magnetic_order": "none"}, "notes_on_the_results": {"notes": ["The values leave out spin–orbit coupling, which takes the crystal's gap from 2.53 to 2.39 eV, and can move both band edges."]}, "run_times": {"this_property": ["The learned potential PET-OMat, first guess at the structure, which DFT may not use (10 atoms): 13 s on 4 vCPUs (AMD EPYC).", "The learned potential PET-OMat, screening and relaxations of candidate slabs, 3 runs (at most 128 atoms): from 1.8 min (1 face) to 4.8 min (14 faces) on 16 vCPUs, summing to 8.3 min.", "r²SCAN+rVV10 relaxation in a fixed cell, 8 runs (cell with vacuum): from 13 s (20 atoms, 9 k-points, 4 steps) to 2.3 min (100 atoms, 4 k-points, 8 steps) on 16 vCPUs (AMD EPYC), summing to 10 min.", "r²SCAN+rVV10 single point, 11 runs (cell with vacuum): from 14 s (20 atoms, 16 k-points) to 98 s (100 atoms, 6 k-points) on 16 vCPUs (AMD EPYC), summing to 8.0 min.", "r²SCAN+rVV10 single point, 5 runs: from 11 s (10 atoms, 4×4×4 k-mesh) to 34 s (20 atoms, 36 k-points) on 4 vCPUs (AMD EPYC), summing to 1.9 min.", "r²SCAN+rVV10 single point with band energies, 4 runs (cell with vacuum): from 31 s (30 atoms, 16 k-points, bands at 16 k-points) to 4.1 min (100 atoms, 6 k-points, bands at 14 k-points) on 16 vCPUs (AMD EPYC), summing to 11 min.", "r²SCAN+rVV10 single point with band energies (10 atoms, 36 k-points, bands at 1 k-point): 10 s on 4 vCPUs (AMD EPYC).", "HSE06 single point with band energies (10 atoms, 36 k-points, bands at 5 k-points): 29 s on 16 vCPUs (Intel Xeon).", "HSE06 single point, 4 runs (cell with vacuum): from 19 s (20 atoms, 4 k-points) to 2.8 min (60 atoms, 2 k-points) on 16 vCPUs (AMD EPYC), summing to 6.3 min.", "Together these used 12 vCPU-hours.", "These runs were for 4 cuts of its faces together."]}}